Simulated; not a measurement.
{"material": "amorphous Sc₂Si₂O₇ on GaAs", "family": "amorphous insulators on silicon, germanium and other cubic channels", "design": {"channel": "GaAs", "host": "Si", "guest": "Sc", "share": 0.5, "nitrogen": 0}, "what": "one cell of amorphous Sc₂Si₂O₇", "formula": "Sc20O70Si20", "method": "Quenched from the melt with the learned potential PET-MAD, which also gave the vibrations, and relaxed with its cell in r²SCAN (our DFT code). The gap with vibrations is from one snapshot, so its difference from the gap at rest is noisy. A gap is at Γ. It passes over one filled level for every 20 anions, and up to as many empty ones that are spread over fewer than ten atoms. The optical permittivity is from r²SCAN in VASP.", "check_against_measurements": {"summary": "This method failed its check, against internal photoemission from one group on 12 channels and photoemission from seven groups on silicon. Between channels, a change in the insulator's conduction edge over the channel's valence edge was 0.68 eV off (root mean square), where 0.5 was allowed and predicting no change gives 0.70. A change of insulator was 0.69 eV off for electrons, against 0.64, and 0.87 for holes, against 0.92. Without silica, both were about twice as far off as predicting no change. Against internal photoemission, the conduction edges of insulators other than silica lay 0.5 eV too low on silicon, on average, and 0.5 eV too high on germanium. Barriers for holes were 0.7 eV too high on average, and Al₂O₃'s and HfO₂'s on silicon 0.9 to 2.3 eV too high. Nine of the alloy channels weren't compared, SiGe among them. The channel's gap, which the barrier for electrons subtracts, is unchecked, as are the density, the permittivity and the bonds.", "properties": {}}, "caveats": ["By our own rule, a cell is partly crystallised if its cations' strongest Bragg peak is over half a perfect crystal's. Glassy ones have 0.15 to 0.4 of it, and some lie between.", "The hybrid's gaps of these glasses can miss those of real films by about 2 eV either way. Silica's is 9.9 eV against a measured 8.9 (Afanas'ev and Stesmans, 2000)."], "quench_ps": 14.1, "partly_crystallised": false, "density_g_cm3": 2.634, "optical_permittivity_zz": 2.732, "gap_ev": {"r2scan": 4.751, "hse06": 5.874, "dielectric_dependent_pbe0": 7.751, "dielectric_dependent_pbe0_with_vibrations": 7.341}, "cations": {"Sc": {"anions_around": 5.3, "median_bond_angstrom": 2.075}, "Si": {"anions_around": 4.0, "median_bond_angstrom": 1.629}}, "largest_force_left_ev_angstrom": 0.034, "structure_from_learned_potential": {"lattice_angstrom": [[11.77, 0.0, 0.0], [0.0, 11.77, 0.0], [0.0, 0.0, 11.77]], "sites_fractional": [["Sc", 0.4785, 0.0759, 0.3592], ["O", 0.4688, 0.6041, 0.8495], ["O", 0.9139, 0.1899, 0.0781], ["Sc", 0.7693, 0.9204, 0.9316], ["O", 0.1062, 0.6323, 0.3415], ["O", 0.8285, 0.1783, 0.7103], ["O", 0.5662, 0.244, 0.0707], ["Si", 0.711, 0.2123, 0.4589], ["O", 0.568, 0.0502, 0.734], ["O", 0.0197, 0.8365, 0.4097], ["O", 0.8696, 0.6398, 0.4116], ["O", 0.8117, 0.9908, 0.3802], ["O", 0.69, 0.11, 0.5449], ["O", 0.4642, 0.1166, 0.919], ["Si", 0.7252, 0.9588, 0.269], ["Sc", 0.1575, 0.9609, 0.3518], ["Si", 0.3085, 0.2345, 0.1815], ["O", 0.6207, 0.7437, 0.7048], ["Sc", 0.8455, 0.8038, 0.4069], ["Si", 0.067, 0.4104, 0.5415], ["O", 0.0101, 0.3744, 0.9898], ["Sc", 0.5624, 0.3104, 0.2354], ["Sc", 0.0136, 0.9947, 0.8836], ["O", 0.1696, 0.4791, 0.605], ["Si", 0.1154, 0.7368, 0.4293], ["O", 0.8597, 0.9559, 0.7903], ["O", 0.1627, 0.5404, 0.9678], ["O", 0.1157, 0.6927, 0.5608], ["O", 0.7411, 0.7577, 0.9617], ["Si", 0.2481, 0.0012, 0.7068], ["Si", 0.9455, 0.2581, 0.9628], ["O", 0.5745, 0.8991, 0.8982], ["O", 0.0784, 0.4223, 0.4052], ["O", 0.7628, 0.539, 0.6591], ["Sc", 0.5643, 0.469, 0.8221], ["Sc", 0.4557, 0.5826, 0.506], ["O", 0.6636, 0.3255, 0.7488], ["Si", 0.8888, 0.5102, 0.698], ["O", 0.469, 0.0283, 0.5284], ["O", 0.4211, 0.21, 0.2592], ["O", 0.7353, 0.3168, 0.1792], ["Si", 0.625, 0.7556, 0.5679], ["Sc", 0.9595, 0.0368, 0.1462], ["O", 0.3592, 0.5216, 0.3889], ["O", 0.9109, 0.9448, 0.0141], ["Sc", 0.0607, 0.6693, 0.8731], ["Sc", 0.9638, 0.5335, 0.3091], ["Si", 0.4617, 0.2429, 0.9782], ["Si", 0.5902, 0.3366, 0.6266], ["O", 0.0705, 0.4939, 0.1758], ["Sc", 0.7928, 0.609, 0.0148], ["O", 0.1172, 0.9368, 0.189], ["O", 0.2372, 0.1162, 0.1829], ["Si", 0.2487, 0.8596, 0.9209], ["Si", 0.9073, 0.0853, 0.4206], ["Sc", 0.7794, 0.0067, 0.6401], ["O", 0.8142, 0.5362, 0.1705], ["Si", 0.4722, 0.1014, 0.6437], ["O", 0.2966, 0.9145, 0.8046], ["O", 0.6193, 0.4623, 0.2826], ["O", 0.2396, 0.9387, 0.5869], ["O", 0.6868, 0.3369, 0.5253], ["O", 0.1221, 0.0469, 0.7427], ["O", 0.9956, 0.1827, 0.8607], ["O", 0.3458, 0.1007, 0.6999], ["O", 0.6368, 0.6337, 0.4975], ["O", 0.6143, 0.2076, 0.3612], ["O", 0.9314, 0.0524, 0.5543], ["O", 0.1096, 0.8416, 0.9011], ["O", 0.7688, 0.8292, 0.2576], ["O", 0.5928, 0.9771, 0.2909], ["O", 0.0638, 0.2829, 0.5892], ["Si", 0.5643, 0.0341, 0.8739], ["O", 0.8063, 0.279, 0.9229], ["O", 0.7327, 0.8432, 0.5428], ["Si", 0.2038, 0.6114, 0.6294], ["Si", 0.1905, 0.016, 0.1015], ["O", 0.328, 0.9939, 0.3606], ["O", 0.7727, 0.0446, 0.1698], ["O", 0.5256, 0.4558, 0.6371], ["O", 0.2794, 0.9468, 0.0249], ["O", 0.0125, 0.0739, 0.334], ["O", 0.9474, 0.4776, 0.5736], ["O", 0.3334, 0.6379, 0.6012], ["O", 0.8303, 0.4283, 0.3551], ["O", 0.2313, 0.8054, 0.3995], ["O", 0.3035, 0.7402, 0.9531], ["O", 0.1928, 0.634, 0.7661], ["Sc", 0.0042, 0.1635, 0.6809], ["Sc", 0.7337, 0.1842, 0.0682], ["O", 0.2487, 0.3447, 0.2285], ["O", 0.092, 0.0679, 0.023], ["O", 0.8415, 0.2072, 0.4135], ["O", 0.4978, 0.7826, 0.5176], ["Sc", 0.2161, 0.483, 0.3135], ["O", 0.5021, 0.2336, 0.6156], ["Sc", 0.3616, 0.8814, 0.4891], ["Sc", 0.7674, 0.5249, 0.4902], ["Si", 0.7943, 0.2879, 0.7823], ["Sc", 0.308, 0.5933, 0.8868], ["O", 0.8874, 0.3876, 0.7636], ["O", 0.9539, 0.6072, 0.7661], ["O", 0.3449, 0.2544, 0.0494], ["O", 0.6832, 0.0781, 0.9331], ["Sc", 0.5973, 0.724, 0.8632], ["O", 0.4713, 0.3501, 0.8941], ["O", 0.6785, 0.5496, 0.9121], ["Si", 0.0542, 0.4954, 0.0414], ["Si", 0.7498, 0.4388, 0.2433], ["O", 0.9636, 0.596, 0.0005]]}, "structure_after_r2scan": {"lattice_angstrom": [[11.829, -0.081, -0.302], [-0.081, 11.698, 0.048], [-0.302, 0.048, 11.765]], "sites_fractional": [["Sc", 0.4751, 0.0717, 0.3587], ["O", 0.4642, 0.5959, 0.8533], ["O", 0.9121, 0.187, 0.0783], ["Sc", 0.7672, 0.9161, 0.9305], ["O", 0.1052, 0.6307, 0.3531], ["O", 0.8296, 0.1824, 0.706], ["O", 0.5644, 0.2327, 0.0736], ["Si", 0.709, 0.2088, 0.462], ["O", 0.5571, 0.0569, 0.7368], ["O", 0.0139, 0.835, 0.4124], ["O", 0.8626, 0.636, 0.402], ["O", 0.8071, 0.9904, 0.3832], ["O", 0.6849, 0.1057, 0.5464], ["O", 0.4586, 0.1003, 0.9257], ["Si", 0.7196, 0.9593, 0.268], ["Sc", 0.155, 0.9654, 0.3642], ["Si", 0.3088, 0.2404, 0.1779], ["O", 0.623, 0.7298, 0.7008], ["Sc", 0.8413, 0.8006, 0.4081], ["Si", 0.0871, 0.4093, 0.5438], ["O", 0.0147, 0.3717, 0.9962], ["Sc", 0.5663, 0.3066, 0.2334], ["Sc", 0.0107, 0.9931, 0.8862], ["O", 0.1926, 0.4842, 0.6028], ["Si", 0.1109, 0.7382, 0.4369], ["O", 0.8562, 0.9554, 0.7925], ["O", 0.165, 0.5424, 0.9751], ["O", 0.1132, 0.6957, 0.5692], ["O", 0.7413, 0.7507, 0.9569], ["Si", 0.2424, 0.0081, 0.7093], ["Si", 0.9462, 0.2562, 0.965], ["O", 0.5731, 0.8918, 0.8903], ["O", 0.093, 0.4141, 0.4064], ["O", 0.7754, 0.5376, 0.6279], ["Sc", 0.5546, 0.4595, 0.8208], ["Sc", 0.4523, 0.5933, 0.5121], ["O", 0.6653, 0.329, 0.7436], ["Si", 0.8986, 0.511, 0.6796], ["O", 0.4593, 0.0327, 0.5309], ["O", 0.4213, 0.2138, 0.26], ["O", 0.7348, 0.3142, 0.1738], ["Si", 0.6271, 0.756, 0.566], ["Sc", 0.958, 0.0335, 0.1495], ["O", 0.3599, 0.5304, 0.391], ["O", 0.9098, 0.9404, 0.0161], ["Sc", 0.0632, 0.6675, 0.8681], ["Sc", 0.9673, 0.5305, 0.3147], ["Si", 0.4584, 0.2292, 0.9786], ["Si", 0.5892, 0.3406, 0.6205], ["O", 0.0706, 0.5005, 0.1793], ["Sc", 0.7961, 0.6015, 0.0067], ["O", 0.1152, 0.9409, 0.1983], ["O", 0.2322, 0.125, 0.1868], ["Si", 0.2493, 0.8654, 0.9267], ["Si", 0.905, 0.0852, 0.4242], ["Sc", 0.7851, 0.0044, 0.6375], ["O", 0.8185, 0.5313, 0.1649], ["Si", 0.4626, 0.1085, 0.6439], ["O", 0.2936, 0.9237, 0.8113], ["O", 0.6348, 0.4587, 0.2888], ["O", 0.2322, 0.9459, 0.5883], ["O", 0.6813, 0.3357, 0.5209], ["O", 0.1186, 0.0499, 0.7469], ["O", 0.9948, 0.1826, 0.8643], ["O", 0.3388, 0.1102, 0.6988], ["O", 0.628, 0.6393, 0.4867], ["O", 0.6159, 0.2021, 0.3573], ["O", 0.9334, 0.0527, 0.5587], ["O", 0.1109, 0.8413, 0.9023], ["O", 0.7591, 0.8284, 0.2589], ["O", 0.5887, 0.9785, 0.2871], ["O", 0.083, 0.2827, 0.5974], ["Si", 0.5593, 0.0283, 0.8733], ["O", 0.8096, 0.2816, 0.9174], ["O", 0.7366, 0.8414, 0.5466], ["Si", 0.2114, 0.6194, 0.6334], ["Si", 0.187, 0.0181, 0.1101], ["O", 0.3243, 0.9912, 0.3623], ["O", 0.7709, 0.0424, 0.1692], ["O", 0.5262, 0.4603, 0.6326], ["O", 0.2738, 0.9504, 0.0355], ["O", 0.0067, 0.0751, 0.3396], ["O", 0.9719, 0.4773, 0.5709], ["O", 0.3339, 0.6646, 0.601], ["O", 0.841, 0.4205, 0.3524], ["O", 0.2245, 0.8084, 0.4075], ["O", 0.3114, 0.7483, 0.9585], ["O", 0.2001, 0.6325, 0.771], ["Sc", 0.0056, 0.1713, 0.6857], ["Sc", 0.7332, 0.1809, 0.0643], ["O", 0.2574, 0.3575, 0.2149], ["O", 0.0864, 0.0665, 0.028], ["O", 0.8387, 0.2067, 0.4224], ["O", 0.5007, 0.7929, 0.5182], ["Sc", 0.2172, 0.4859, 0.3128], ["O", 0.4971, 0.2392, 0.6099], ["Sc", 0.3572, 0.8808, 0.5007], ["Sc", 0.7489, 0.5233, 0.4639], ["Si", 0.7971, 0.2923, 0.7764], ["Sc", 0.3098, 0.597, 0.902], ["O", 0.8899, 0.3921, 0.7552], ["O", 0.9563, 0.6115, 0.755], ["O", 0.344, 0.2481, 0.0456], ["O", 0.6805, 0.074, 0.9325], ["Sc", 0.5951, 0.7167, 0.8588], ["O", 0.4719, 0.3327, 0.8896], ["O", 0.6766, 0.5414, 0.9042], ["Si", 0.0566, 0.4965, 0.0438], ["Si", 0.7586, 0.433, 0.239], ["O", 0.9657, 0.5929, 0.9921]]}, "run_times": ["r²SCAN and HSE06 on the channel's crystal in our DFT code (8 atoms): 46 s on 16 vCPUs (Intel Xeon).", "melt, quench and vibrations of the glass with PET-MAD, 6 runs (110 atoms): 1,724 to 2,504 s each on 4 vCPUs (AMD EPYC).", "r²SCAN relaxation of the glass in our DFT code, 6 runs (110 atoms): 144 to 370 s each on 16 vCPUs (AMD EPYC, Intel Xeon).", "levels of the glass in our DFT code, once with HSE06 and twice with dielectric-dependent PBE0, 6 runs (110 atoms): 204 to 1,012 s each on 16 vCPUs (AMD EPYC).", "melt and quench of the insulator on the channel with PET-MAD, 10 runs (243 atoms): 618 to 1,673 s each on 16 vCPUs (AMD EPYC, Intel Xeon).", "r²SCAN relaxation of the stack in our DFT code, 10 runs (243 atoms): 191 to 976 s each on 16 vCPUs (AMD EPYC, Intel Xeon)."]}